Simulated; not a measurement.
{"formula": "CeReB4", "space_group": "Pbam", "property": "electric field gradients and quadrupole couplings", "method": {"name": "r²SCAN", "program": "dft", "known_error": "In our tests on 74 crystals, 83 quadrupole couplings of various elements lay typically 10% from the measured ones, and within 25% four times in five, though small ones can be far off."}, "notes": ["The gradients are for atoms at rest. Vzz is the tensor's principal value of largest size. A coupling is the size of eQVzz/h, for the isotope's tabulated quadrupole moment Q (Stone, IAEA, INDC(NDS)-0833, 2021). A site's number counts its element's sites in the structure's order. The gradients are calculated with harder PAW data than usual, which can change the gradients at elements other than Re by about a tenth.", "Spin–orbit coupling is left out, which can move the gradients at and beside Ce and Re. In our tests it moved some heavy elements' by next to nothing, and Bi's in Bi₂Se₃ by over half.", "The remaining notes are on the crystal's structure and ground state.", "r²SCAN leaves the 4f electron of trivalent Ce at the Fermi level, which can make an insulator a metal. A partly filled 4f shell has several states in r²SCAN, and a calculation can end in one that is up to 0.1 eV per atom above the lowest."], "values": {"sites": {"Ce": {"Vzz_1e21_V_per_m2": null}, "Re": {"Vzz_1e21_V_per_m2": -4.23, "asymmetry": 0.47, "Vzz_axis": "at 53° to its shortest bond (to B)", "isotope": "187Re", "quadrupole_coupling_size_MHz": 198, "highest_NQR_line_MHz": 57.2}, "B1": {"Vzz_1e21_V_per_m2": -0.5, "asymmetry": 0.08, "isotope": "11B", "quadrupole_coupling_size_MHz": 0.496, "highest_NQR_line_MHz": 0.248}, "B2": {"Vzz_1e21_V_per_m2": 0.88, "asymmetry": 0.18, "isotope": "11B", "quadrupole_coupling_size_MHz": 0.864, "highest_NQR_line_MHz": 0.434}, "B3": {"Vzz_1e21_V_per_m2": -0.57, "asymmetry": 0.44, "isotope": "11B", "quadrupole_coupling_size_MHz": 0.555, "highest_NQR_line_MHz": 0.286}, "B4": {"Vzz_1e21_V_per_m2": 0.49, "asymmetry": 0.41, "isotope": "11B", "quadrupole_coupling_size_MHz": 0.482, "highest_NQR_line_MHz": 0.248}}}, "structure": {"cell": {"a": 6, "b": 11.626, "c": 3.675}, "sites": [["Ce", "4g", 0.1261, 0.1504, 0], ["Re", "4g", 0.1353, 0.4089, 0], ["B", "4h", 0.025, 0.6901, 0.5], ["B", "4h", 0.1118, 0.5459, 0.5], ["B", "4h", 0.1389, 0.9687, 0.5], ["B", "4h", 0.2155, 0.8153, 0.5]], "relaxed_in": "r²SCAN", "starting_structure": "a measured one from the Crystallography Open Database"}, "ground_state": {"method": "r²SCAN", "program": "dft", "energy_above_hull_meV_per_atom": 0, "magnetic_order": "none"}, "notes_on_the_results": {"notes": ["In 10²¹ V/m², Vzz comes out as +6.93 (asymmetry 0.73) at Ce. That isn't given as a value, since the f shell may be partly filled, and this calculation can't be relied on for which of its orbitals are filled.", "By Löwdin's projections, Re's d orbitals hold 5.75 electrons, and dxy + dx²−y² − (dxz + dyz)/2 − dz² is −0.03, with z along the axis of Vzz. These counts move charge from anions to cations, so they compare only between sites with like neighbours, and to about 0.03 electron. A positive imbalance makes Vzz more positive, but uneven p orbitals, which aren't counted, often outweigh it.", "At B1, B2, B3 and B4, a coarser mesh of k-points may change the gradient by up to a quarter, or by 0.04 × 10²¹ V/m² where it is small."]}, "run_times": {"this_property": ["r²SCAN single point with electric field gradients, 2 runs (24 atoms, 800 eV cutoff): 78 s (324 k-points) and 2.3 min (728 k-points) on 16 vCPUs (AMD EPYC).", "r²SCAN single point (24 atoms, 324 k-points): 30 s on 16 vCPUs (AMD EPYC).", "Together these used 66 vCPU-minutes."]}}